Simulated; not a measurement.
{"formula": "C16H13BrN2O4S", "space_group": "P-1", "property": "electric field gradients and quadrupole couplings", "method": {"name": "r²SCAN+rVV10", "program": "dft", "known_error": "In our tests on 74 crystals, 83 quadrupole couplings of various elements lay typically 10% from the measured ones, and within 25% four times in five, though small ones can be far off."}, "notes": ["The gradients are for atoms at rest. Vzz is the tensor's principal value of largest size. A coupling is the size of eQVzz/h, for the isotope's tabulated quadrupole moment Q (Stone, IAEA, INDC(NDS)-0833, 2021). A site's number counts its element's sites in the structure's order.", "Our tests had no ²H, and no ¹⁴N in a molecule. Where water or a CH₃, NH₃ or NH₄ group turns, a measured coupling is an average, and can be far smaller.", "The remaining notes are on the crystal's structure and ground state.", "In a crystal of molecules, the gap in r²SCAN+rVV10 was typically 35 to 45% narrower than by G₀W₀ in our tests."], "caution": "Some of these results are doubtful; see the notes after them.", "structure": {"cell": {"a": 7.596, "b": 9.207, "c": 11.808, "alpha": 70.37, "beta": 79.91, "gamma": 78.73}, "sites": [["C", "2i", 0.0157, 0.4208, 0.229], ["C", "2i", 0.1024, 0.5969, 0.5647], ["C", "2i", 0.1024, 0.306, 0.1632], ["C", "2i", 0.1146, 0.559, 0.1988], ["C", "2i", 0.2064, 0.046, 0.9047], ["C", "2i", 0.2143, 0.0417, 0.7879], ["C", "2i", 0.2129, 0.0167, 0.5452], ["C", "2i", 0.2459, 0.4758, 0.6167], ["C", "2i", 0.2889, 0.4586, 0.7358], ["C", "2i", 0.2929, 0.9196, 0.9889], ["C", "2i", 0.3065, 0.912, 0.7548], ["C", "2i", 0.3117, 0.9085, 0.6315], ["C", "2i", 0.3488, 0.3884, 0.5474], ["C", "2i", 0.3875, 0.7898, 0.9591], ["C", "2i", 0.3926, 0.7866, 0.8418], ["C", "2i", 0.4109, 0.8138, 0.4806], ["H", "2i", 0.0212, 0.2127, 0.1854], ["H", "2i", 0.0507, 0.6379, 0.2501], ["H", "2i", 0.1138, 0.3652, 0.0657], ["H", "2i", 0.1187, 0.6214, 0.102], ["H", "2i", 0.1158, 0.1174, 0.5514], ["H", "2i", 0.134, 0.1459, 0.9304], ["H", "2i", 0.1462, 0.1401, 0.7222], ["H", "2i", 0.2374, 0.2564, 0.1888], ["H", "2i", 0.2533, 0.5191, 0.2206], ["H", "2i", 0.3154, 0.4038, 0.458], ["H", "2i", 0.456, 0.6942, 0.0264], ["H", "2i", 0.462, 0.6852, 0.8168], ["H", "2i", 0.4774, 0.7308, 0.3316], ["O", "2i", 0.0088, 0.3367, 0.3567], ["O", "2i", 0.081, 0.6491, 0.458], ["O", "2i", 0.165, 0.5284, 0.8051], ["O", "2i", 0.4306, 0.3894, 0.7756], ["N", "2i", 0.423, 0.7922, 0.5937], ["N", "2i", 0.4893, 0.28, 0.5852], ["S", "2i", 0.2618, 0.9749, 0.4121], ["Br", "2i", 0.2746, 0.9284, 0.1486]], "relaxed_in": "r²SCAN+rVV10", "starting_structure": "a measured one from the Crystallography Open Database"}, "values": {"sites": {"C1": {"Vzz_1e21_V_per_m2": -4.84, "asymmetry": 0.81}, "C2": {"Vzz_1e21_V_per_m2": -3.41, "asymmetry": 0.71}, "C3": {"Vzz_1e21_V_per_m2": 1.0, "asymmetry": 0.2}, "C4": {"Vzz_1e21_V_per_m2": 0.96, "asymmetry": 0.18}, "C5": {"Vzz_1e21_V_per_m2": 2.53, "asymmetry": 0.23}, "C6": {"Vzz_1e21_V_per_m2": 2.75, "asymmetry": 0.1}, "C7": {"Vzz_1e21_V_per_m2": -2.28, "asymmetry": 0.56}, "C8": {"Vzz_1e21_V_per_m2": -0.58, "asymmetry": 0.8}, "C9": {"Vzz_1e21_V_per_m2": -3.3, "asymmetry": 0.79}, "C10": {"Vzz_1e21_V_per_m2": -3.49, "asymmetry": 0.66}, "C11": {"Vzz_1e21_V_per_m2": 2.4, "asymmetry": 0.49}, "C12": {"Vzz_1e21_V_per_m2": -1.83, "asymmetry": 0.49}, "C13": {"Vzz_1e21_V_per_m2": 3.69, "asymmetry": 0.96}, "C14": {"Vzz_1e21_V_per_m2": 2.71, "asymmetry": 0.26}, "C15": {"Vzz_1e21_V_per_m2": 2.9, "asymmetry": 0.06}, "C16": {"Vzz_1e21_V_per_m2": -0.96, "asymmetry": 0.73}, "H1": {"Vzz_1e21_V_per_m2": 2.79, "asymmetry": 0.03, "isotope": "2H", "quadrupole_coupling_size_MHz": 0.193, "highest_NQR_line_MHz": 0.146}, "H2": {"Vzz_1e21_V_per_m2": 2.78, "asymmetry": 0.04, "isotope": "2H", "quadrupole_coupling_size_MHz": 0.192, "highest_NQR_line_MHz": 0.146}, "H3": {"Vzz_1e21_V_per_m2": 2.78, "asymmetry": 0.04, "isotope": "2H", "quadrupole_coupling_size_MHz": 0.192, "highest_NQR_line_MHz": 0.146}, "H4": {"Vzz_1e21_V_per_m2": 2.79, "asymmetry": 0.03, "isotope": "2H", "quadrupole_coupling_size_MHz": 0.193, "highest_NQR_line_MHz": 0.146}, "H5": {"Vzz_1e21_V_per_m2": 2.79, "asymmetry": 0.1, "isotope": "2H", "quadrupole_coupling_size_MHz": 0.193, "highest_NQR_line_MHz": 0.149}, "H6": {"Vzz_1e21_V_per_m2": 2.91, "asymmetry": 0.07, "isotope": "2H", "quadrupole_coupling_size_MHz": 0.201, "highest_NQR_line_MHz": 0.154}, "H7": {"Vzz_1e21_V_per_m2": 2.84, "asymmetry": 0.08, "isotope": "2H", "quadrupole_coupling_size_MHz": 0.196, "highest_NQR_line_MHz": 0.151}, "H8": {"Vzz_1e21_V_per_m2": 2.8, "asymmetry": 0.03, "isotope": "2H", "quadrupole_coupling_size_MHz": 0.194, "highest_NQR_line_MHz": 0.147}, "H9": {"Vzz_1e21_V_per_m2": 2.76, "asymmetry": 0.03, "isotope": "2H", "quadrupole_coupling_size_MHz": 0.191, "highest_NQR_line_MHz": 0.144}, "H10": {"Vzz_1e21_V_per_m2": 2.73, "asymmetry": 0.04, "isotope": "2H", "quadrupole_coupling_size_MHz": 0.189, "highest_NQR_line_MHz": 0.144}, "H11": {"Vzz_1e21_V_per_m2": 2.79, "asymmetry": 0.06, "isotope": "2H", "quadrupole_coupling_size_MHz": 0.193, "highest_NQR_line_MHz": 0.148}, "H12": {"Vzz_1e21_V_per_m2": 2.86, "asymmetry": 0.05, "isotope": "2H", "quadrupole_coupling_size_MHz": 0.198, "highest_NQR_line_MHz": 0.151}, "H13": {"Vzz_1e21_V_per_m2": 2.98, "asymmetry": 0.17, "isotope": "2H", "quadrupole_coupling_size_MHz": 0.206, "highest_NQR_line_MHz": 0.163}, "O1": {"Vzz_1e21_V_per_m2": 15.6, "asymmetry": 0.59, "isotope": "17O", "quadrupole_coupling_size_MHz": 9.67, "highest_NQR_line_MHz": 2.73}, "O2": {"Vzz_1e21_V_per_m2": -13.6, "asymmetry": 0.21, "isotope": "17O", "quadrupole_coupling_size_MHz": 8.44, "highest_NQR_line_MHz": 2.51}, "O3": {"Vzz_1e21_V_per_m2": 15.5, "asymmetry": 0.56, "isotope": "17O", "quadrupole_coupling_size_MHz": 9.56, "highest_NQR_line_MHz": 2.72}, "O4": {"Vzz_1e21_V_per_m2": -13.8, "asymmetry": 0.19, "isotope": "17O", "quadrupole_coupling_size_MHz": 8.53, "highest_NQR_line_MHz": 2.54}, "N1": {"Vzz_1e21_V_per_m2": -7.56, "asymmetry": 0.19, "isotope": "14N", "quadrupole_coupling_size_MHz": 3.74, "highest_NQR_line_MHz": 2.98}, "N2": {"Vzz_1e21_V_per_m2": -5.61, "asymmetry": 0.65, "isotope": "14N", "quadrupole_coupling_size_MHz": 2.77, "highest_NQR_line_MHz": 2.53}, "S": {"Vzz_1e21_V_per_m2": 16.4, "asymmetry": 0.56, "isotope": "33S", "quadrupole_coupling_size_MHz": 27.5, "highest_NQR_line_MHz": 14.5}, "Br": {"Vzz_1e21_V_per_m2": 74.0, "asymmetry": 0.12, "Vzz_axis": "towards a neighbouring C", "isotope": "79Br", "quadrupole_coupling_size_MHz": 552, "highest_NQR_line_MHz": 277}}}, "ground_state": {"method": "r²SCAN+rVV10", "program": "dft", "energy_above_hull_meV_per_atom": 254, "magnetic_order": "none"}, "notes_on_the_results": {"notes": ["By Löwdin's projections, Br's p orbital along the axis of Vzz holds 1.21 electrons, and the two across it 1.94 each on average. These counts move charge from anions to cations, so they compare only between sites with like neighbours, and to about 0.03 electron. In our tests such counts followed large changes of a gradient, but not always those of about 10%.", "Where the asymmetry is near 1, Vzz's sign and axis say little.", "The remaining notes are on the crystal's structure and ground state.", "Its volume ends 6% smaller than in the measured structure from which it began. The calculation leaves out thermal and zero-point expansion."]}, "run_times": {"this_property": ["r²SCAN+rVV10 single point with electric field gradients (74 atoms, 60 k-points): 49 s on 16 vCPUs (Intel Xeon).", "r²SCAN+rVV10 single point (74 atoms, 60 k-points): 39 s on 16 vCPUs (AMD EPYC).", "Together these used 23 vCPU-minutes."]}}